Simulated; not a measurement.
{"formula": "Ba2HfTiSe6", "space_group": "R-3m", "property": "relaxed structure and formation energy", "method": {"name": "r²SCAN+rVV10", "program": "dft"}, "notes": ["A learned potential took the relaxation's first steps, and DFT finished it. No distortion of lower symmetry was looked for, except any that an order of spins or orbitals brings, so the crystal may be unstable against one.", "The values with spin–orbit coupling rest on a further run, with no atom moved. All the others leave it out.", "The hull is built from a list of measured and predicted phases of these elements, in the same method. Most of those were relaxed by a learned potential and then loosely by DFT, which in a few left the potential's cell as it was.", "In our tests the cohesive energies of 22 transition metals missed by 0.4 eV per atom on average, and a compound carries its elements' errors in proportion.", "A label such as Ba1 counts that element's sites, in the structure's order.", "The formation energy is relative to bcc Ba, hcp Hf, ω-Ti (lower in r²SCAN+rVV10 than its usual form) and trigonal Se.", "Our list of phases has no other structure of this formula, so none was compared."], "caution": "Some of these results are doubtful; see the notes after them.", "structure": {"cell": {"a": 7.177, "c": 36.339}, "sites": [["Ba", "6c", 0, 0, 0.1241], ["Ba", "6c", 0, 0, 0.2941], ["Hf", "6c", 0, 0, 0.4148], ["Ti", "3a", 0, 0, 0], ["Ti", "3b", 0, 0, 0.5], ["Se", "18h", 0.1633, 0.8367, 0.0403], ["Se", "18h", 0.1646, 0.8354, 0.2077]], "relaxed_in": "r²SCAN+rVV10", "before_relaxation": {"source": "a calculated one from the Alexandria database", "space_group": "R-3m", "cell": {"a": 7.246, "c": 36.74}, "sites": [["Ba", "6c", 0, 0, 0.1233], ["Ba", "6c", 0, 0, 0.2952], ["Hf", "6c", 0, 0, 0.4152], ["Ti", "3a", 0, 0, 0], ["Ti", "3b", 0, 0, 0.5], ["Se", "18h", 0.1635, 0.8365, 0.0403], ["Se", "18h", 0.165, 0.835, 0.2077]]}}, "values": {"formation_energy_eV_per_atom": -1.797, "energy_above_hull_meV_per_atom": 60, "cohesive_energy_eV_per_atom": 5.02, "band_gap_eV": 0.0, "states_at_fermi_level_per_eV_per_atom": 0.04, "unenhanced_sommerfeld_coefficient_mJ_per_K2_per_mol_of_atoms": 0.09, "density_g_per_cm3": 5.99, "volume_Å3_per_atom": 27.02, "magnetic_order": "none", "formation_energy_with_spin_orbit_eV_per_atom": -1.796, "band_gap_with_spin_orbit_eV": 0.0, "states_at_fermi_level_with_spin_orbit_per_eV_per_atom": 0.04, "dimensions_of_bonding": 3, "is_polar": false, "nearest_neighbours_Å": {"Ti–Se": 2.5, "Hf–Se": 2.59, "Ba–Se": 3.58}, "neighbours": {"Ba1 and Ba2": "12 Se at 3.58 to 3.75 Å", "Hf": "6 Se (3 at 2.59 and 3 at 2.64 Å) and 1 Ti at 3.10 Å [HfSe₆ octahedron]", "Ti1": "6 Se at 2.50 Å [TiSe₆ octahedron]", "Ti2": "6 Se at 2.57 Å and 2 Hf at 3.10 Å [TiSe₆ octahedron]", "Se1 and Se2": "1 Ti at 2.50 to 2.57 Å, 1 Hf at 2.59 to 2.64 Å (Ti–Se–Hf 73 to 179°) and 4 Ba at 3.58 to 3.75 Å"}, "lowest_mixture_of_other_formulas": [{"formula": "BaHfSe3", "space_group": "Pnma", "share_of_atoms": 0.5, "formation_energy_eV_per_atom": -1.942, "structure_is_from": "our own calculations"}, {"formula": "Ba2TiSe4", "space_group": "P2_1/m", "share_of_atoms": 0.35, "formation_energy_eV_per_atom": -1.971, "structure_is_from": "Alexandria"}, {"formula": "TiSe2", "space_group": "P-3m1", "share_of_atoms": 0.15, "formation_energy_eV_per_atom": -1.304, "structure_is_from": "the Materials Project"}], "energy_above_that_mixture_meV_per_atom": 60}, "notes_on_the_results": {"notes": ["The states at the Fermi level are averaged over about 0.1 eV. Its bands overlap so little that this average may be what gives it most of them, so they and the Sommerfeld coefficient are only rough.", "Through its 12 Se, Ba1 shares faces with 7 Ba, 3 Hf and 4 Ti, and corners with 9 Ba and 3 Hf. Through its 12 Se, Ba2 shares faces with 7 Ba, 4 Hf and 3 Ti, and corners with 9 Ba and 3 Ti. Through its 6 Se, Hf shares faces with 7 Ba and 1 Ti, and corners with 3 Ba and 3 Ti. Through its 6 Se, Ti1 shares faces with 8 Ba, and corners with 6 Hf. Through its 6 Se, Ti2 shares faces with 6 Ba and 2 Hf, and corners with 6 Ba.", "No moments survive from a start with parallel spins.", "It has no gap, as the valence and conduction bands overlap, by at least 0.03 eV.", "With spin–orbit coupling it has no gap, as the valence and conduction bands touch. Without it there is none, as they overlap by at least 0.03 eV.", "Its bands, in r²SCAN+rVV10, touch or overlap only slightly, and that functional can close a real gap."], "on_the_method": {"known_error": "On compounds with a large volume per atom in our tests, it missed measured formation enthalpies by 0.06 eV per atom and volumes by 1.7% on average. Its competing phases and elements may have used any of our builds. Put on one zero, their energies agreed within 0.13 meV per atom in nine of ten, but about one magnetic run in fifty ended in another state."}}, "run_times": {"relaxation_and_ground_state": ["The learned potential PET-MAD, first guess at the structure, which DFT may not use (20 atoms): 9 s on 4 vCPUs (AMD EPYC).", "r²SCAN+rVV10 single point, 2 runs (20 atoms): 36 s (25 k-points, spin-polarised) and 36 s (36 k-points, light settings) on 4 vCPUs (Intel Xeon).", "r²SCAN+rVV10 single point, 3 runs (20 atoms): from 10 s (81 k-points) to 24 s (128 k-points) on 16 vCPUs (Intel Xeon), summing to 44 s.", "r²SCAN+rVV10 relaxation (20 atoms, 32 k-points, 7 steps): 19 s on 16 vCPUs (Intel Xeon).", "r²SCAN+rVV10 single point with band energies, 4 runs (20 atoms, 49 k-points): from 13 s (bands at 36 k-points) to 48 s (bands at 157 k-points) on 16 vCPUs (Intel Xeon), summing to 1.7 min.", "r²SCAN+rVV10 single point with density of states (20 atoms, 32 k-points, 256-point k-mesh for the density of states): 34 s on 16 vCPUs (Intel Xeon).", "r²SCAN+rVV10+SOC single point with density of states (20 atoms, 32 k-points, 256-point k-mesh for the density of states): 7.4 min on 16 vCPUs (Intel Xeon).", "r²SCAN+rVV10+SOC single point with band energies (20 atoms, 32 k-points, bands at 11 k-points): 28 s on 16 vCPUs (Intel Xeon).", "Together these used 3.1 vCPU-hours."]}}